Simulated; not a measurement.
{"formula": "RbNdTa2O7", "space_group": "P4/mmm", "property": "surface energy and band edges", "of": {"face": "(1 0 2)", "termination": "half a plane of O, with O at 0.56 Å and O at 0.88 Å beneath it as cut"}, "method": {"name": "r²SCAN on a slab, with HSE06 for the band edges that are marked so", "program": "our DFT code", "known_error": "In our tests on ten faces, ionisation energies were on average 0.4 eV off in HSE06 and 0.8 in r²SCAN, and up to 1.1 and 1.7 too low (MgO), and seven faces' affinities 0.3 and 0.4 eV off on average, and up to 0.9 and 1.2; the surface energy is untested."}, "notes": ["The cut leaves half of one plane on each side, and a face that ends in a whole plane can have very different values.", "The cut breaks 7.6 Nd–O (2.65 to 2.73 Å), 7.6 Rb–O (3.14 Å) and 5.7 Ta–O (1.98 to 2.25 Å) bonds per nm², for the two new faces together.", "The band edges leave out the 4f levels of Nd, which may really lie in the gap and set the ionisation energy or the affinity.", "The slab is bare and stoichiometric. A learned potential (PET-OMat) chose its cut and starting positions, from which r²SCAN relaxed it, with its middle held. A reconstruction may have been missed.", "The values leave out spin–orbit coupling.", "The remaining notes are on the crystal's structure and ground state.", "Nd is calculated as trivalent, with its 4f electrons held in the core, so their moment and levels are left out. Its PAW file is pslibrary's, regenerated with an added f projector that was set by agreement with VASP.", "The gap in r²SCAN is usually too narrow, but the 4f levels that are left out, above all Pr's and Tb's, can really lie inside a wide gap, and make the real one narrower still.", "The ground state's values with spin–orbit coupling are our DFT code's without it, plus the changes that VASP finds in r²SCAN, since our DFT code can't add it with our PAW files that hold 4f electrons in the core."], "caution": "Some of these results are doubtful; see the notes after them.", "structure": {"cell": {"a": 3.864, "c": 11.187}, "sites": [["Rb", "1a", 0, 0, 0], ["Nd", "1b", 0, 0, 0.5], ["Ta", "2h", 0.5, 0.5, 0.2985], ["O", "1d", 0.5, 0.5, 0.5], ["O", "2h", 0.5, 0.5, 0.1388], ["O", "4i", 0, 0.5, 0.3381]], "relaxed_in": "r²SCAN", "starting_structure": "a calculated one from the Open Quantum Materials Database", "slab": {"atoms": 132, "thickness_A": 19.1, "surface_cell": {"a": 7.73, "b": 13.6, "gamma": 90.0}}}, "values": {"surface_energy_J_per_m2": null, "ionisation_energy_eV": 6.52, "electron_affinity_eV": 3.87, "ionisation_energy_hse06_eV": 7.27, "electron_affinity_hse06_eV": 3.58, "gap_at_face_eV": 2.65, "tensile_surface_stress_averaged_over_directions_N_per_m": 1.7, "outer_atoms_move_out_from_slab_middle_A": {"O": -0.45}}, "ground_state": {"method": "r²SCAN", "program": "our DFT code", "energy_above_hull_meV_per_atom": 42, "magnetic_order_without_4f_moments": "none"}, "notes_on_the_results": {"notes": ["Relaxed in a learned potential, the crystal would itself distort in this face's cell. That may have lowered the surface energy by up to 0.15 J/m², so it isn't given as a value. The slab's free planes may have distorted too, so its other values are less sure.", "Relaxing moves O atoms by up to 1.3 Å, so the values are of a face that has rearranged, and may no longer end as it was cut.", "The surface energy isn't converged with thickness: a thinner slab gives 0.9 J/m².", "Another cut of this face, which the learned potential puts about as low or lower, wasn't calculated to the end or failed a check."]}, "run_times": {"this_property": ["The learned potential PET-OMat, first guess at the structure, which DFT may not use (11 atoms): 11 s on 4 vCPUs (AMD EPYC).", "The learned potential PET-OMat, screening and relaxations of candidate slabs, 4 runs (at most 128 atoms): from 73 s (1 face) to 8.1 min (12 faces) on 16 vCPUs (AMD EPYC), summing to 19 min.", "Our DFT code, r²SCAN single point, 13 runs: from 18 s (88 atoms, 2 k-points, cell with vacuum) to 1.8 min (55 atoms, 70 k-points, cell with vacuum) on 16 vCPUs (AMD EPYC), summing to 8.7 min.", "Our DFT code, r²SCAN single point, 7 runs: from 10 s (11 atoms, 84 k-points) to 43 s (33 atoms, 12 k-points, cell with vacuum) on 4 vCPUs (AMD EPYC), summing to 2.2 min.", "Our DFT code, r²SCAN relaxation in a fixed cell, 8 runs (cell with vacuum): from 30 s (33 atoms, 10 k-points, 8 steps) to 2.5 min (132 atoms, 6 k-points, 9 steps) on 16 vCPUs, summing to 11 min.", "Our DFT code, r²SCAN single point with band energies, 4 runs (cell with vacuum): from 57 s (55 atoms, 12 k-points, bands at 21 k-points) to 2.2 min (110 atoms, 6 k-points, bands at 14 k-points) on 16 vCPUs (AMD EPYC), summing to 6.3 min.", "Our DFT code, r²SCAN single point with band energies (11 atoms, 50 k-points, bands at 1 k-point): 7 s on 4 vCPUs (AMD EPYC).", "Our DFT code, HSE06 single point with band energies (11 atoms, 50 k-points, bands at 3 k-points): 57 s on 16 vCPUs (AMD EPYC).", "Our DFT code, HSE06 single point (33 atoms, 8 k-points, cell with vacuum): 7.8 min on 16 vCPUs (AMD EPYC).", "Our DFT code, HSE06 single point (88 atoms, 2 k-points, cell with vacuum): 49 min on 32 vCPUs (AMD EPYC).", "Together these used 41 vCPU-hours.", "These runs were for 5 cuts of its faces together."]}}